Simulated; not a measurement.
{"formula": "CsAlH4", "space_group": "Pnma", "property": "Seebeck coefficient against doping and temperature", "of": {"carriers": "electrons"}, "method": {"name": "Boltzmann equation at a constant relaxation time, on r²SCAN's bands with spin–orbit coupling", "program": "The DFT code and BoltzTraP2 26.3.1", "known_error": "In our only tests with gaps over 1 eV in r²SCAN, on three oxides and TiCoSb, whose gaps reach 2.2 eV, it fell short of all 14 measured coefficients, typically by a third. Our checks add no k-points between the lines that a note describes, so a value can occasionally be off by several times what they show, above all where many bands cross near an edge, as in a supercell."}, "notes": ["Each mass is that of one parabolic band with as many electrons and the same conductivity or Seebeck coefficient.", "The values without an axis are for grains of all orientations side by side.", "While one sign of carrier conducts, the coefficient depends on how the relaxation time changes with energy, and not on its length. The second set of values has scattering in proportion to the density of states, which in doped crystals missed measurements by more, nearly always falling short, and sometimes had the wrong sign.", "The highest power factor is sought among the dopings of 10¹⁷ to 10²¹ per cm³ that give the coefficient the carriers' own sign, and leave the Fermi level within 0.5 eV of the gap.", "Doping only moves the Fermi level in the static crystal's bands, which is crude at 10²¹ per cm³. Phonon drag and polarons are left out, and whether the crystal can be so doped or so heated isn't calculated.", "The remaining notes are on the crystal's structure and ground state.", "The gap in r²SCAN is typically 20 to 30% too narrow, by our tests."], "values": {"net_doping_per_cm3": [1e+18, 1e+19, 1e+20, 1e+21], "seebeck_coefficient_microvolt_per_K": {"300 K": [-646, -449, -262, -94], "600 K": [-730, -531, -334, -141], "900 K": [-764, -566, -367, -170]}, "seebeck_coefficient_with_scattering_by_density_of_states_microvolt_per_K": {"300 K": [-532, -336, -161, -77], "600 K": [-671, -474, -282, -124], "900 K": [-733, -535, -339, -158]}, "seebeck_coefficient_by_axis_microvolt_per_K": {"a": {"300 K": [-652, -454, -264, -85], "600 K": [-719, -521, -323, -125], "900 K": [-750, -552, -353, -154]}, "b": {"300 K": [-637, -440, -256, -101], "600 K": [-738, -540, -343, -156], "900 K": [-777, -578, -380, -185]}, "c": {"300 K": [-651, -454, -266, -96], "600 K": [-731, -532, -335, -140], "900 K": [-762, -563, -365, -166]}}, "conductivity_over_relaxation_time_1e18_per_ohm_m_s": {"300 K": [0.025, 0.25, 2.4, 20], "600 K": [0.02, 0.2, 2.0, 18], "900 K": [0.017, 0.17, 1.7, 16]}, "conductivity_over_relaxation_time_by_axis_1e18_per_ohm_m_s": {"a": {"300 K": [0.024, 0.24, 2.3, 20], "600 K": [0.019, 0.19, 1.9, 16], "900 K": [0.015, 0.15, 1.5, 13]}, "b": {"300 K": [0.027, 0.27, 2.5, 21], "600 K": [0.022, 0.22, 2.1, 20], "900 K": [0.02, 0.2, 2.0, 19]}, "c": {"300 K": [0.023, 0.23, 2.3, 20], "600 K": [0.02, 0.2, 1.9, 18], "900 K": [0.017, 0.17, 1.7, 15]}}, "fermi_level_above_the_conduction_band_bottom_eV": {"300 K": [-0.12, -0.06, 0.01, 0.1], "600 K": [-0.31, -0.19, -0.07, 0.08], "900 K": [-0.51, -0.34, -0.15, 0.05]}, "conductivity_mass_in_electron_masses": {"300 K": [1.1, 1.1, 1.2, 1.4], "600 K": [1.4, 1.4, 1.4, 1.6], "900 K": [1.6, 1.6, 1.6, 1.8]}, "seebeck_mass_in_electron_masses": {"300 K": [3.3, 3.3, 3.5, 3.4], "600 K": [3.1, 3.1, 3.1, 2.8], "900 K": [2.7, 2.7, 2.7, 2.5]}, "highest_power_factor_over_relaxation_time_1e10_W_per_m_K2_s": {"300 K": 23, "600 K": 38, "900 K": 46}, "doping_at_that_power_factor_per_cm3": {"300 K": 4e+20, "600 K": 6e+20, "900 K": 9e+20}, "seebeck_coefficient_at_that_power_factor_microvolt_per_K": {"300 K": -158, "600 K": -180, "900 K": -183}, "gap_of_these_bands_eV": 5.51}, "structure": {"cell": {"a": 9.949, "b": 6.029, "c": 7.882}, "sites": [["Cs", "4c", 0.1809, 0.25, 0.1621], ["Al", "4c", 0.065, 0.25, 0.6847], ["H", "4c", 0.1902, 0.25, 0.5521], ["H", "4c", 0.4194, 0.25, 0.9088], ["H", "8d", 0.0785, 0.0324, 0.8064]], "relaxed_in": "r²SCAN", "starting_structure": "a calculated one from the Materials Cloud three-dimensional crystals database, as copied in the data set Massive Atomic Diversity"}, "ground_state": {"method": "r²SCAN", "program": "dft", "energy_above_hull_meV_per_atom": 0, "magnetic_order": "none"}, "notes_on_the_results": {"notes": ["The bands have a gap of 5.51 eV, against a gap of 5.51 eV without spin–orbit coupling.", "Within 0.3 eV of their bottom, the conduction bands have minima at the zone-boundary point k = (0, 0, 0.5) (one valley, shared by 2 bands), at Γ (one valley, 0.03 eV higher), at a point near k = (0.36, 0.18, 0) (2 valleys, 0.04 eV higher), at a point near k = (0.22, 0, 0) (2 valleys, 0.12 eV higher) and further off at other points. Here k is in the reciprocal axes of the conventional cell. Valleys with a barrier of under 15 meV between them count as one. Where two bands cross, the interpolation can make the crossing look like a valley.", "The sums count the calculated bands' states within 1.2 eV of the band edges, with BoltzTraP2's limit on the Fermi function's argument (fd._FD_XMAX) set to 60. For the second set, our script finds the mean squared velocity at each energy in bins of 0.005 meV, on up to eight randomly shifted k-meshes.", "BoltzTraP2 interpolated the bands from 927 k-points that symmetry leaves distinct, and misses further points near the edges by about 1 meV. The crystal's lattice planes lie up to 9.9 Å apart, so each k-point near a band edge was put on a line of 16 across the zone, at right angles to those planes. As a check, the sums were repeated with lines of half as many, and with a Fourier series that is smoother from one line to the next, each time with other random shifts. That changes the given tables of Seebeck coefficients and conductivities by 2% or less, with a coefficient's size taken as at least 86 μV/K and at most 500."]}, "run_times": {"this_property": ["r²SCAN+SOC single point with band energies, 3 runs (24 atoms, 24 k-points): from 14 s (bands at 24 k-points) to 75 s (bands at 124 k-points) on 16 vCPUs (Intel Xeon), summing to 2.1 min.", "r²SCAN+SOC single point with band energies, 3 runs (24 atoms, 24 k-points): from 1.7 min to 3.7 min (both of those: bands at 246 k-points) on 16 vCPUs (Intel Xeon), summing to 7.8 min.", "BoltzTraP2, band interpolation and Boltzmann transport, 3 runs (24 atoms, 20 bands): from 22 s to 24 s (both of those: 927 irreducible k-points) on 4 vCPUs (Intel Xeon), summing to 69 s.", "BoltzTraP2, band interpolation and search for valleys (24 atoms, 20 bands, 194 irreducible k-points): 3 s on 4 vCPUs (Intel Xeon).", "Together these used 2.7 vCPU-hours."]}}